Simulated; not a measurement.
{"formula": "TlMnCrI6", "space_group": "P312", "property": "refractive index and optical absorption", "method": {"name": "r²SCAN+U+rVV10 by independent particles, moved to HSE06's gap, without excitons, local fields, phonons or spin–orbit coupling", "program": "dft", "known_error": "We have no test on magnets, and in our tests on 54 other crystals with direct gaps over 1.2 eV, it missed the refractive index measured below the gap by 3% on average."}, "notes": ["In a magnet one shift for all transitions is crude, and those within an ion's own shell, which colour many such crystals, are missing. If p, d or f levels of Tl and I form a band edge, spin–orbit coupling mixes them, which can brighten a weak or forbidden transition, though not one that parity forbids.", "The onsets share the error of HSE06's gap. In our tests on 44 magnetic insulators of 3d metals, HSE06 missed the measured gap, mostly an edge of absorption, by 0.7 eV on average, and was usually too wide.", "Coordinates of k are in the reciprocal axes of the conventional cell.", "The remaining notes are on the crystal's structure and ground state.", "In our tests on five chlorides and bromides, the gap in r²SCAN with a U was up to 1.5 eV too narrow.", "With spin–orbit coupling a gap in r²SCAN+U+rVV10 is usually too narrow, so it needn't be nearer the real one than the gap without.", "r²SCAN+U+rVV10 can choose the wrong magnetic order, or give one to a crystal that really has none."], "caution": "Some of these results are doubtful; see the notes after them.", "values": {"refractive_index_at_long_wavelengths": 2.38, "electronic_permittivity": 5.66, "refractive_index_at_589_nm": 2.55, "refractive_index_at_589_nm_by_polarisation": {"across c": 2.58, "along c": 2.49}, "birefringence_at_long_wavelengths": 0.008, "birefringence_at_589_nm": 0.096, "abbe_number": null, "onset_of_direct_absorption_at_1_per_μm_eV": 1.5, "onset_above_band_gap_eV": 0.27, "onset_of_direct_absorption_at_10_per_μm_eV": 1.94, "direct_absorption_at_589_nm_per_μm": 5.4, "efficiency_of_an_ideal_solar_cell_0.5_μm_thick_by_direct_absorption_percent": 24.9}, "structure": {"cell": {"a": 7.309, "c": 7.376}, "sites": [["Tl", "1a", 0, 0, 0], ["Mn", "1d", "1/3", "2/3", 0.5], ["Cr", "1f", "2/3", "1/3", 0.5], ["I", "6l", 0.375, 0.0137, 0.2811]], "relaxed_in": "r²SCAN+U+rVV10 (U = 1.7 eV on Mn and 1 eV on Cr)", "starting_structure": "a calculated one from the Alexandria database"}, "ground_state": {"method": "r²SCAN+U+rVV10", "program": "dft", "energy_above_hull_meV_per_atom": 55, "magnetic_order": "ferromagnetic", "kind_of_order_is_decided_in_this_method": false}, "notes_on_the_results": {"notes": ["Every transition is moved up by 0.58 eV, which makes the least direct gap 1.41 eV, as in HSE06. The band gap in HSE06 is 1.22 eV, and without phonons nothing is absorbed between the two.", "The transition across r²SCAN+U+rVV10's least direct gap, at a point near k = (0.34, 0.33, 0.25), is weak: its Kane energy 2|p|²/m is 0.06 eV, as a mean over polarisations (0.10 across c and 0.00 along c). The first transition at that point whose mean Kane energy is 1 eV or more lies 2.69 eV higher.", "The polarisations' onsets lie close together: their spread, from where one reaches 1 per μm to where all do, is 0.02 eV.", "Up to 8 eV, the mean ε₂, smoothed by 0.1 eV, has peaks of 3.4 at 2.3 eV and 5.9 at 4.9 eV.", "Light of 589 nm lies above the direct gap, so the index there is the real part of a complex one, which we haven't tested and which can change fast with the wavelength. The mean index doesn't rise from 656 nm to 486, where it is 2.80 and 2.16, so it has no Abbe number.", "Sunlight (AM1.5G) offers 38.8 mA/cm² above the band gap of 1.22 eV, of which a film 500 nm thick on a mirror, with no reflection at its front, absorbs 29.3 by direct transitions. With only the radiative loss of a perfect absorber with that gap, a film's efficiency would be 24.9%.", "Spin–orbit coupling, which is left out, narrows the band gap by an estimated 0.20 eV, and may move the onsets by as much. The absorption at 589 nm could then be much stronger.", "The remaining notes are on the crystal's structure and ground state.", "The magnetic order is undecided, since the lowest states are too close to rank with confidence.", "The gap depends on the order: in r²SCAN+U+rVV10 and on the same k-points, another state, with opposed spins and no net moment, has a gap that is 0.26 eV wider."]}, "run_times": {"this_property": ["HSE06 single point with band energies (9 atoms, 3×3×3 k-mesh, bands at 7 k-points, spin-polarised): 2.5 min on 16 vCPUs (Intel Xeon).", "r²SCAN+U+rVV10 single point with independent-particle optics (9 atoms, 150 k-points, 144 bands, k·p interpolation between the k-points, spin-polarised): 64 s on 16 vCPUs (Intel Xeon).", "r²SCAN+U+rVV10 single point with independent-particle optics (9 atoms, 150 k-points, 1 k-point for the optics, 27 empty bands, spin-polarised): 70 s on 16 vCPUs (Intel Xeon).", "Together these used 75 vCPU-minutes."]}}